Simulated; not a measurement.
{"formula": "CePtAl4Ge2", "space_group": "R-3m", "property": "a calculation that gave no result", "of": {"calculation": "small strains"}, "method": {"name": "small strains, for the crystal as relaxed in r²SCAN", "program": "The DFT code for the ground state"}, "notes": ["The remaining notes are on the crystal's structure and ground state.", "r²SCAN leaves the 4f electron of trivalent Ce at the Fermi level, which can make an insulator a metal. A partly filled 4f shell has several states in r²SCAN, and a calculation can end in one that is up to 0.1 eV per atom above the lowest.", "r²SCAN can give a metal moments that are too large, or that the real one lacks, and can choose the wrong order."], "caution": "The crystal's structure or ground state is in some doubt; see the notes after the results.", "structure": {"cell": {"a": 4.187, "c": 31.951}, "sites": [["Ce", "3a", 0, 0, 0], ["Pt", "3b", 0, 0, 0.5], ["Al", "6c", 0, 0, 0.1904], ["Al", "6c", 0, 0, 0.4211], ["Ge", "6c", 0, 0, 0.2749]], "relaxed_in": "r²SCAN", "starting_structure": "a calculated one from the Open Quantum Materials Database"}, "ground_state": {"method": "r²SCAN", "program": "dft", "energy_above_hull_meV_per_atom": 0, "magnetic_order": "antiferromagnetic", "kind_of_order_is_decided_in_this_method": false}, "notes_on_the_results": {"notes": ["A strained cell's electrons did not reach self-consistency.", "The remaining notes are on the crystal's structure and ground state.", "The magnetic order is undecided, since the lowest states are too close to rank with confidence."]}, "run_times": {"this_calculation": ["r²SCAN relaxation in a fixed cell for the elastic constants, 2 runs (32 atoms, 210 k-points, spin-polarised, 4 steps): 42 to 70 min each on 16 vCPUs (AMD EPYC).", "r²SCAN relaxation in a fixed cell for the elastic constants, with its SCF unconverged, 7 runs (32 atoms, 210 k-points, spin-polarised): 21 min to 2.0 h each on 16 vCPUs (AMD EPYC), summing to 5.6 h.", "Together these used 119 vCPU-hours."]}}